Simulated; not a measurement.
{"formula": "CaLaPd2Cu2", "space_group": "P-3m1", "property": "relaxed structure and formation energy", "method": {"name": "r²SCAN", "program": "dft", "known_error": "On alloys and other crystals with few anions or none in our tests, it missed measured formation enthalpies by 0.05 eV per atom and volumes by 1.5% on average. Its competing phases and elements may have used any of our builds. Put on one zero, their energies agreed within 0.13 meV per atom in nine of ten, but about one magnetic run in fifty ended in another state."}, "notes": ["A learned potential took the relaxation's first steps, and DFT finished it. No distortion of lower symmetry was looked for, except any that an order of spins or orbitals brings, so the crystal may be unstable against one.", "The hull is built from a list of measured and predicted phases of these elements, in the same method. Most of those were relaxed by a learned potential and then loosely by DFT, which in a few left the potential's cell as it was.", "In our tests the cohesive energies of 22 transition metals missed by 0.4 eV per atom on average, and a compound carries its elements' errors in proportion.", "The states at the Fermi level are averaged over about 0.1 eV.", "Our list of phases has no other structure of this formula, so none was compared."], "structure": {"cell": {"a": 4.326, "c": 7.721}, "sites": [["Ca", "1a", 0, 0, 0], ["La", "1b", 0, 0, 0.5], ["Pd", "2d", "1/3", "2/3", 0.2528], ["Cu", "2d", "1/3", "2/3", 0.7615]], "relaxed_in": "r²SCAN", "before_relaxation": {"source": "a calculated one from the Alexandria database", "space_group": "P-3m1", "cell": {"a": 4.413, "c": 7.529}, "sites": [["Ca", "1a", 0, 0, 0], ["La", "1b", 0, 0, 0.5], ["Pd", "2d", "1/3", "2/3", 0.2528], ["Cu", "2d", "1/3", "2/3", 0.7608]]}}, "values": {"formation_energy_eV_per_atom": -0.489, "energy_above_hull_meV_per_atom": 51, "cohesive_energy_eV_per_atom": 4.16, "band_gap_eV": 0.0, "states_at_fermi_level_per_eV_per_atom": 0.3, "unenhanced_sommerfeld_coefficient_mJ_per_K2_per_mol_of_atoms": 0.71, "density_g_per_cm3": 6.89, "volume_Å3_per_atom": 20.86, "magnetic_order": "none", "dimensions_of_bonding": 3, "is_polar": false, "nearest_neighbours_Å": {"Pd–Cu": 2.5, "Ca–Cu": 3.1, "La–Pd": 3.14}, "neighbours": {"Ca": "6 Cu at 3.10 Å and 6 Pd at 3.17 Å", "La": "6 Pd at 3.14 Å and 6 Cu at 3.21 Å", "Pd": "3 Cu at 2.50 Å, 3 La at 3.14 Å and 3 Ca at 3.17 Å", "Cu": "3 Pd at 2.50 Å, 3 Ca at 3.10 Å and 3 La at 3.21 Å"}, "shortest_distances_of_other_pairs_Å": {"Ca–La": 3.86}, "lowest_mixture_of_other_formulas": [{"formula": "CaLaPd2", "space_group": "Amm2", "share_of_atoms": 0.4, "formation_energy_eV_per_atom": -0.787, "structure_is_from": "Alexandria"}, {"formula": "LaPdCu4", "space_group": "Cmmm", "share_of_atoms": 0.4, "formation_energy_eV_per_atom": -0.319, "structure_is_from": "our own calculations"}, {"formula": "CaPdCu", "space_group": "Imma", "share_of_atoms": 0.2, "formation_energy_eV_per_atom": -0.485, "structure_is_from": "Alexandria"}], "energy_above_that_mixture_meV_per_atom": 51}, "notes_on_the_results": {"notes": ["The formation energy is relative to fcc Ca, double hcp La, fcc Pd (ferromagnetic in r²SCAN, unlike the real metal; the moments lower that metal by about 10 meV per Pd atom) and fcc Cu.", "No lower state came from starting with parallel spins."]}, "run_times": {"relaxation_and_ground_state": ["The learned potential PET-MAD, first guess at the structure, which DFT may not use (6 atoms): 10 s on 4 vCPUs (AMD EPYC).", "r²SCAN single point, 5 runs (6 atoms): from 7 s (81 k-points, spin-polarised) to 14 s (972 k-points) on 4 vCPUs (AMD EPYC), summing to 47 s.", "r²SCAN relaxation (6 atoms, 375 k-points, 5 steps): 11 s on 4 vCPUs (AMD EPYC).", "r²SCAN relaxation (6 atoms, 972 k-points, 5 steps): 12 s on 16 vCPUs (AMD EPYC).", "r²SCAN single point with band energies (6 atoms, 405 k-points, bands at 202 k-points): 13 s on 4 vCPUs (AMD EPYC).", "Together these used 8.6 vCPU-minutes."]}}